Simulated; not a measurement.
{"formula": "Ta2PdS5", "space_group": "C2/m", "property": "relaxed structure and formation energy", "method": {"name": "r²SCAN", "program": "dft", "known_error": "On compounds other than oxides and halides in our tests, it missed measured formation enthalpies by 0.06 eV per atom and volumes by 1.6% on average. Its competing phases and elements may have used any of our builds. Put on one zero, their energies agreed within 0.13 meV per atom in nine of ten, but about one magnetic run in fifty ended in another state."}, "notes": ["A learned potential took the relaxation's first steps, and DFT finished it. No distortion of lower symmetry was looked for, except any that an order of spins or orbitals brings, so the crystal may be unstable against one.", "The values with spin–orbit coupling rest on a further run, with no atom moved. All the others leave it out.", "The hull is built from a list of measured and predicted phases of these elements, in the same method. Most of those were relaxed by a learned potential and then loosely by DFT, which in a few left the potential's cell as it was.", "In our tests the cohesive energies of 22 transition metals missed by 0.4 eV per atom on average, and a compound carries its elements' errors in proportion.", "The states at the Fermi level are averaged over about 0.1 eV.", "A label such as Pd1 counts that element's sites, in the structure's order.", "The formation energy is relative to fcc Pd (ferromagnetic in r²SCAN, unlike the real metal; the moments lower that metal by about 10 meV per Pd atom), bcc Ta and orthorhombic S₈."], "caution": "Some of these results are doubtful; see the notes after them.", "structure": {"cell": {"a": 12.497, "b": 3.298, "c": 15.737, "beta": 108.23}, "sites": [["Pd", "2a", 0, 0, 0], ["Pd", "2c", 0, 0, 0.5], ["Ta", "4i", 0.1443, 0, 0.3759], ["Ta", "4i", 0.4312, 0, 0.817], ["S", "4i", 0.0799, 0, 0.8839], ["S", "4i", 0.1686, 0, 0.1189], ["S", "4i", 0.2567, 0, 0.6893], ["S", "4i", 0.3526, 0, 0.4975], ["S", "4i", 0.4929, 0, 0.3094]], "relaxed_in": "r²SCAN", "before_relaxation": {"source": "a guess, made by putting other elements into another crystal's structure, and relaxing or resizing it with learned potentials", "space_group": "C2/m", "cell": {"a": 12.503, "b": 3.299, "c": 15.597, "beta": 106.87}, "sites": [["Pd", "2a", 0, 0, 0], ["Pd", "2c", 0, 0, 0.5], ["Ta", "4i", 0.1456, 0, 0.3766], ["Ta", "4i", 0.4298, 0, 0.8194], ["S", "4i", 0.078, 0, 0.8811], ["S", "4i", 0.1691, 0, 0.1144], ["S", "4i", 0.2574, 0, 0.6925], ["S", "4i", 0.3519, 0, 0.4959], ["S", "4i", 0.4962, 0, 0.31]]}}, "values": {"formation_energy_eV_per_atom": -1.022, "energy_above_hull_meV_per_atom": 3, "cohesive_energy_eV_per_atom": 5.37, "band_gap_eV": 0.0, "states_at_fermi_level_per_eV_per_atom": 0.31, "unenhanced_sommerfeld_coefficient_mJ_per_K2_per_mol_of_atoms": 0.73, "density_g_per_cm3": 6.78, "volume_Å3_per_atom": 19.25, "magnetic_order": "none", "formation_energy_with_spin_orbit_eV_per_atom": -1.017, "band_gap_with_spin_orbit_eV": 0.0, "states_at_fermi_level_with_spin_orbit_per_eV_per_atom": 0.31, "dimensions_of_bonding": 3, "is_polar": false, "nearest_neighbours_Å": {"Pd–S": 2.34, "Ta–S": 2.46}, "neighbours": {"Pd1": "4 S at 2.34 Å and 4 Ta at 3.19 Å [PdS₄ square, angles 83 to 97°]", "Pd2": "4 S at 2.46 Å and 2 Ta at 3.04 Å [PdS₄ square, angles 84 to 96°]", "Ta1": "7 S at 2.47 to 2.71 Å, 1 Pd at 3.04 Å and 4 Ta (2 at 3.30 and 2 at 3.32 Å)", "Ta2": "6 S (4 at 2.46 and 2 at 2.47 Å), 2 Pd at 3.19 Å and 4 Ta (2 at 3.30 and 2 at 3.32 Å) [TaS₆ trigonal prism]", "S1 and S2": "1 Pd at 2.34 Å and 2 Ta at 2.46 to 2.47 Å", "S3 and S5": "3 Ta at 2.46 to 2.48 Å", "S4": "2 Pd at 2.46 Å and 3 Ta (2 at 2.58 and 1 at 2.71 Å)"}, "shortest_distances_of_other_pairs_Å": {"Pd–Pd": 3.3}, "lowest_mixture_of_other_formulas": [{"formula": "Pd9Ta20S50", "space_group": "C2/m", "share_of_atoms": 0.549, "formation_energy_eV_per_atom": -1.035, "structure_is_from": "the Materials Project"}, {"formula": "PdTa4S8", "space_group": "P6_3/mmc", "share_of_atoms": 0.271, "formation_energy_eV_per_atom": -1.134, "structure_is_by_analogy": true}, {"formula": "Ta2Pd3S8", "space_group": "Pbam", "share_of_atoms": 0.181, "formation_energy_eV_per_atom": -0.833, "structure_is_by_analogy": true}], "energy_above_that_mixture_meV_per_atom": 3}, "notes_on_the_results": {"notes": ["Through its 4 S, Pd1 shares edges with 4 Ta. Through its 4 S, Pd2 shares edges with 2 Pd and 2 Ta, and corners with 8 Ta. Through its 7 S, Ta1 shares faces with 2 Ta, edges with 1 Pd and 4 Ta, and corners with 4 Pd. Through its 6 S, Ta2 shares edges with 2 Pd and 4 Ta.", "Learned potentials relaxed some other structures of this formula and put them higher, and DFT didn't calculate them, so one may still be lower. The nearest is in space group Cmcm, and is estimated to lie about 25 meV per atom higher.", "The relaxed crystal is itself among the listed phases, one built by analogy with a form of Nb₂PdS₅.", "No lower state came from starting with parallel or opposed spins. The relaxation ended with a net 0.23 μB in its cell of 16 atoms, which counts as only a trace, so the final run had no spin."]}, "run_times": {"relaxation_and_ground_state": ["The learned potential PET-MAD, first guess at the structure, which DFT may not use (16 atoms): 13 s on 4 vCPUs (AMD EPYC).", "r²SCAN single point (16 atoms, 40 k-points, spin-polarised): 20 s on 4 vCPUs (AMD EPYC).", "r²SCAN single point, 10 runs: from 7 s (16 atoms, 144 k-points, light settings) to 47 s (32 atoms, 96 k-points, spin-polarised, light settings) on 16 vCPUs (AMD EPYC), summing to 3.1 min.", "r²SCAN relaxation, 2 runs (16 atoms, 144 k-points, spin-polarised, 8 steps): 54 to 57 s each on 16 vCPUs (AMD EPYC).", "r²SCAN single point with band energies (16 atoms, 144 k-points, bands at 236 k-points): 25 s on 16 vCPUs (AMD EPYC).", "r²SCAN single point with density of states (16 atoms, 100 k-points, 800-point k-mesh for the density of states): 19 s on 16 vCPUs (AMD EPYC).", "r²SCAN+SOC single point with density of states (16 atoms, 100 k-points, 800-point k-mesh for the density of states): 77 s on 16 vCPUs (AMD EPYC).", "Together these used 1.9 vCPU-hours."]}}